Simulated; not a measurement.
{"formula": "RbAg5Se3", "space_group": "P4/nbm", "property": "electron–phonon coupling and superconductivity", "method": {"name": "An attempt at harmonic phonons and their coupling to the electrons by linear response in r²SCAN, without spin–orbit coupling", "program": "dft", "known_error": "In our tests, several metals that have been made had an imaginary phonon in PBEsol, and of the 48 that didn't, three had one in r²SCAN."}, "notes": ["The remaining notes are on the crystal's structure and ground state.", "r²SCAN puts Cu's and Ag's filled d levels too high, so such a compound's gap is typically 0.6 to 1.1 eV too narrow, and can close."], "structure": {"origin_choice": 2, "cell": {"a": 6.001, "c": 11.458}, "sites": [["Rb", "2c", 0.75, 0.25, 0], ["Ag", "2b", 0.25, 0.25, 0.5], ["Ag", "8m", 0.0558, 0.9442, 0.3111], ["Se", "2d", 0.75, 0.25, 0.5], ["Se", "4g", 0.25, 0.25, 0.1758]], "relaxed_in": "r²SCAN", "starting_structure": "a measured one from the Crystallography Open Database"}, "values": {"electron_phonon_coupling_lambda": null, "superconducting_temperature_K": null}, "ground_state": {"method": "r²SCAN", "program": "dft", "energy_above_hull_meV_per_atom": 7, "magnetic_order": "none"}, "notes_on_the_results": {"notes": ["No value is given. In r²SCAN it has an imaginary harmonic phonon, of 2.6i meV at q = (0.5, 0.5, 0) in the reciprocal axes of the cell that is given. The crystal may distort, or be held by its atoms' own motion, or the functional may be wrong. A mode this small can also come from too few k-points. Over the two modes of that frequency, Se has 73% of the atoms' mean square displacement and Ag 27%. That displacement is 93% in the plane of a and b. Of the mean square motion between Se and its nearest neighbours (Ag), 3% is along the bonds and the rest across them."]}, "run_times": {"this_property": ["r²SCAN single point, 2 runs (18 atoms): 13 s (32 k-points) and 79 s (192 k-points) on 4 vCPUs (Intel Xeon).", "r²SCAN relaxation (18 atoms, 100 k-points, 2 steps): 12 s on 16 vCPUs (AMD EPYC).", "r²SCAN DFPT electron–phonon coupling with its ground state, Boltzmann resistivity and Eliashberg equations, stopped early after an imaginary phonon (18 atoms, 108 k-points, 4-point q-mesh): 8.0 min on 60 vCPUs (Intel Xeon).", "Together these used 8.1 vCPU-hours."]}}